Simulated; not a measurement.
{"formula": "YPd2Sn", "space_group": "Fm-3m", "property": "plasma frequency and Fermi velocity", "method": {"name": "r²SCAN", "program": "The DFT code and BoltzTraP2 26.3.1", "known_error": "In our tests on 28 metals, its plasma frequencies missed the measured ones by 13% in the median and were mostly too high, most of all in the magnets Fe and FeSn, at 1.7 and 2.6 times the measured."}, "notes": ["BoltzTraP2 interpolated the bands from 220 irreducible k-points. The sums over the Fermi surface are at 300 K, without spin–orbit coupling. The plasma frequency is Drude's, unscreened. All electrons are taken to have one mean free path λ, which isn't calculated. Correlations that make electrons heavier are left out.", "The remaining notes are on the crystal's structure and ground state.", "A real form can lie above another if it is made at high pressure or temperature. DFT can also misrank two forms, as r²SCAN puts rutile above anatase, and hcp Co above bcc."], "caution": "The crystal's structure or ground state is in some doubt; see the notes after the results.", "structure": {"cell": {"a": 6.752}, "sites": [["Y", "4a", 0, 0, 0], ["Pd", "8c", 0.25, 0.25, 0.25], ["Sn", "4b", 0.5, 0.5, 0.5]], "relaxed_in": "r²SCAN", "starting_structure": "a measured one from the Crystallography Open Database"}, "values": {"plasma_frequency_eV": 4.65, "rms_fermi_velocity_1e5_m_per_s": 5.94, "resistivity_times_mean_free_path_1e-16_ohm_m2": 14.2}, "ground_state": {"method": "r²SCAN", "program": "dft", "energy_above_hull_meV_per_atom": 27, "magnetic_order": "none"}, "notes_on_the_results": {"notes": ["The remaining notes are on the crystal's structure and ground state.", "The crystal lies 27 meV per atom above another structure of this formula, one built by analogy with a form of YPt₂Sn, in space group P6_3/mmc."]}, "run_times": {"this_property": ["r²SCAN single point with band energies, 5 runs (4 atoms, 8×8×8 k-mesh): from 5 s (bands at 45 k-points) to 11 s (bands at 320 k-points) on 4 vCPUs (AMD EPYC), summing to 42 s.", "BoltzTraP2, band interpolation and Boltzmann transport, 3 runs (4 atoms, 4 bands): from 11 s (220 irreducible k-points) to 12 s (104 irreducible k-points) on 4 vCPUs (AMD EPYC), summing to 35 s.", "Together these used 5.1 vCPU-minutes."]}}